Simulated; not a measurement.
{"film": "amorphous In–Ga–Zn oxide (In:Ga:Zn = 5:1:6)", "defect": "an oxygen vacancy", "method": "Plane-wave PAW DFT in VASP 6.6.1, with the potentials In_d, Ga_d_GW, Zn, O and H, at 450 eV, in a periodic amorphous cell of about 72 metal atoms, made self-consistent at the one k-point (¼, ¼, ¼). Each run begins with a rough one in PBEsol, which in a charged cell gives a BRMIX warning, as it starts from neutral atoms. Every run is a single point at a structure that r²SCAN relaxed in our DFT code, in a cell that a learned potential had quenched. A defect's structure is a minimum from a search about one site. It needn't be the lowest there, nor its charge the stable one. The cell has one defect for about 100 O, and a uniform background cancels any charge. Its O are matched to the perfect film's by the least movement, which also names any vacant site, and a distance from the defect is from the nearest of that site and its H. r²SCAN and LAK are meta-GGAs, and HSE06 is a screened hybrid. A quadrupole coupling, as NMR sees it, is C_Q = eQV_zz/h, where V_zz is the largest principal value in size of the electric field gradient at the nucleus, with the atoms at rest and no spin. η is that tensor's asymmetry, from 0 to 1, and near 1 the sign of C_Q means little. Q is 2.85783 for ²H, −25.58 for ¹⁷O, 772 for ¹¹⁵In, 107 for ⁷¹Ga and 122 for ⁶⁷Zn, in mb (Pyykkö, Mol. Phys. 116, 1328, 2018), the last good to 8%. The cores are frozen, so their polarisation is left out. The atoms described are any H, any hydroxyl's O, the nearest metal to any H on metal and, where electrons are trapped, the nearby metal or pair of metals whose spheres gain most s electrons in r²SCAN. Beside an H, those must also match the metals that hold the electrons in our DFT code. If that leaves no O or no metal, the most changed one is added, which is that within 4 Å whose 1s level the defect moves most, up or down. In, Ga and Zn count as bonded to O within 2.65, 2.35 and 2.5 Å, and to H within 2.45, 2.2 and 2.25, and H to O within 1.3.", "film's_making": "The film is modelled by 7 cubic, periodic and stoichiometric cells of 162 atoms, with no surface and no hydrogen of their own. A learned potential cooled each from a melt, at 10 K/ps from 1,900 to 700 K, at no pressure. 1 more of this film's cells was dropped for beginning to crystallise. r²SCAN relaxed the cells to zero pressure, though a cube keeps a shear stress of about 1 GPa, and aged them: it put a vacancy (neutral, and +2) or a proton at each O, or a hydride beside each metal atom, relaxed, undid that and relaxed again, and kept any form that was over 0.04 eV lower with no O–O or metal–metal bond. A wider search can still find lower ones. A sputtered or ALD film isn't made so, and its structure may differ.", "known_errors": "Against PySCF's r²SCAN with all electrons in 11 small molecules, the gradients at In, Ga and Zn were on average 10 to 12% too small with the usual potentials, and 2 to 4% with semicore ones, which free the next s and p shells. With either they were about 4% too small at O, and 3% too large at H. In four cells of amorphous InGaZnO₄, semicore potentials raised In's by 10%, Ga's by 9% and Zn's by 4%. No value here is corrected for that. In five defects' cells with the usual potentials, a cutoff of 600 eV or four k-points moved an element's in r²SCAN by under 1% on average. No larger cell was tried, and no second code has repeated a film.", "lab_check": "Against seven measured couplings of Zn, Ga and O in crystalline oxides and hydroxides, r²SCAN's median miss was 20%, which misses our bar of 15%, LAK's 20% and HSE06's 18%. r²SCAN's were 20 to 26% too small at three Ga, 43% at the one Zn, and up to 17% too large at three O. With semicore potentials, which we tried afterwards, its median miss was 18%. We found none at In or H, or in a film.", "series": "Quadrupole couplings: oxygen vacancies in amorphous In–Ga–Zn oxide (In:Ga:Zn = 5:1:6)", "cell": {"name": "cell 3, site 131", "atoms_with_no_defect": "In30 Ga6 Zn36 O90", "side_Å": 12.78, "film's_density_g/cm³": 6.14}, "charge": "+2", "metals_about_the_vacant_site_in_the_perfect_film": "In3Zn", "atoms_within_4_Å_of_the_defect_or_described_below,_by_their_numbers_in_this_cell,_xyz_in_Å": "the vacant site: 0.00 0.00 0.00; In 7: 0.01 2.37 0.59; In 27: -2.22 0.19 -1.05; O 139: 0.39 1.14 2.24; O 110: -1.99 1.60 0.42; Zn 44: 1.81 -1.08 -1.69; In 2: -0.10 -0.97 2.78; O 148: -2.31 -1.87 -0.12; O 87: 0.52 -2.54 -1.54; O 131: 0.41 -2.58 1.53; O 96: 2.22 2.01 0.49; Zn 59: -0.72 -3.04 0.01; O 144: 1.03 0.21 -2.98; O 150: 0.29 2.83 -1.46; O 99: 3.22 -1.04 -0.50; O 88: -1.85 -0.98 -2.79; O 135: -2.21 -0.82 2.62; Ga 31: 2.29 1.61 2.50; Zn 62: 3.78 0.72 0.31; In 10: -0.01 -1.88 -3.52", "about_this_form": ["The perfect film here is a lower form of the cell, to which the search for this defect led."], "nuclei": [{"nucleus": "¹⁷O of atom 110", "is": "the most changed O within 4 Å", "neighbours_(and_how_many_O_each_metal_has)": "In at 2.05 Å (5 O), In at 2.15 Å (5 O), In at 2.31 Å (6 O), In at 2.54 Å (6 O)", "from_the_defect_Å": 2.59, "in_the_perfect_film": "In at 2.13 Å (6 O), In at 2.20 Å (6 O), In at 2.25 Å (6 O), In at 2.30 Å (6 O)", "moved_from_there_Å": 0.22, "in_the_perfect_film_in_r²SCAN": {"C_Q_MHz": 2.3, "η": 0.6}, "C_Q_MHz": {"r²SCAN": 3.73, "LAK": 3.48, "HSE06": 3.95}, "η": {"r²SCAN": 0.94, "LAK": 0.97, "HSE06": 0.91}}, {"nucleus": "⁶⁷Zn of atom 44", "is": "the most changed metal within 4 Å", "neighbours": "O at 1.85, 1.96, 1.98 and 2.33 Å; nearest metal In at 2.70 Å", "from_the_defect_Å": 2.7, "in_the_perfect_film": "O at 1.91, 1.95, 2.04 and 2.06 Å; nearest metal In at 2.84 Å", "moved_from_there_Å": 0.78, "in_the_perfect_film_in_r²SCAN": {"C_Q_MHz": -16.1, "η": 0.48}, "C_Q_MHz": {"r²SCAN": 40.2, "LAK": 40.9, "HSE06": 40.8}, "η": {"r²SCAN": 0.53, "LAK": 0.51, "HSE06": 0.56}}], "other_atoms_within_4_Å": {"columns": "the atom (and its neighbours), its distance from the defect in Å, C_Q in MHz in the perfect film in r²SCAN, the same here in r²SCAN, LAK and HSE06, and η here in r²SCAN", "rows": ["In 7 (5 O, was 6 O) 2.45 -245 272 266 288 0.76", "In 27 (5 O, was 6 O) 2.46 269 -321 -317 -343 0.30", "O 139 (In2GaZn) 2.55 1.37 -2.45 -2.29 -2.63 0.88", "In 2 (6 O, was 5 O) 2.95 178 293 291 309 0.97", "O 148 (In2Zn2) 2.98 -2.09 -2.28 -2.15 -2.44 0.49", "O 87 (In2Zn2) 3.02 3.28 -2.83 -2.67 -2.95 0.76", "O 131 (InZn2) 3.03 -2.47 -3.65 -3.39 -3.86 0.98", "O 96 (InGaZn2) 3.04 4.19 4.51 4.11 4.76 0.23", "Zn 59 (4 O) 3.13 15.9 16.0 16.2 16.4 0.29", "O 144 (In2Zn2) 3.16 -2.84 -3.17 -2.93 -3.38 0.46", "O 150 (In2Zn2) 3.20 -2.21 -2.53 -2.27 -2.79 0.54", "O 99 (GaZn2) 3.42 4.32 3.68 3.44 3.83 0.49", "O 88 (In4) 3.49 1.55 2.31 2.21 2.41 0.24", "O 135 (In2Zn2) 3.52 2.62 2.76 2.61 2.91 0.54", "Ga 31 (5 O) 3.75 5.9 -5.8 -5.9 -6.0 0.70", "Zn 62 (4 O) 3.86 -11.1 -12.9 -13.2 -13.4 0.40", "In 10 (6 O) 3.99 -144 -160 -159 -168 0.90"]}, "run_times": ["r²SCAN ground state, with core levels and field gradients, in VASP, 2 runs (161 to 162 atoms): 502 to 690 s each on 16 vCPUs (AMD EPYC).", "LAK ground state, with core levels and field gradients, in VASP (161 atoms): 876 s on 16 vCPUs (AMD EPYC).", "HSE06 ground state, with core levels and field gradients, in VASP (161 atoms): 1,728 s on 16 vCPUs (Intel Xeon)."]}